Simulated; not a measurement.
{"formula": "AgCoF4", "space_group": "Cmmm", "property": "magnetic ordering temperature, exchange couplings and magnons", "method": {"name": "r²SCAN+U (U = 2.3 eV on Co) fit to collinear orders' energies, with a classical Monte Carlo", "program": "The DFT code and UppASD 6.0.2", "known_error": "On oxides and fluorides with a U it was mostly too low, and came within a quarter of the measured ordering temperature for 7 of 9 in our first test but only 1 of 11 in a second, where it gave 0.1 to 2 times the measured one, and it was far too high for a ferromagnetic iodide."}, "notes": ["The couplings are from the energies of collinear orders, with the relaxed crystal held. 18 runs were made, in cells of up to 24 atoms. The k-meshes have 63 to 120 points.", "The magnons are from linear spin-wave theory without anisotropy.", "The Curie–Weiss temperature is much rougher than an ordering temperature, and can have the wrong sign where couplings compete.", "A coupling's neighbours are the number of such pairs that an atom of its first site has, on average.", "With the same couplings, quantum spins S would have mean-field and Curie–Weiss temperatures (S + 1)/S times as large as these classical ones.", "With a U the couplings and magnons may still be too strong. Classical spins order too low, which can hide that in the temperature.", "The remaining notes are on the crystal's structure and ground state.", "In our tests on five chlorides and bromides, the gap in r²SCAN with a U was up to 1.5 eV too narrow. We have tested no fluoride, whose gap may be several eV too narrow.", "r²SCAN+U can choose the wrong magnetic order, or give one to a crystal that really has none."], "caution": "Some of these results are doubtful; see the notes after them.", "values": {"neel_temperature_K": 50, "mean_field_temperature_K": 70, "curie_weiss_temperature_K": 7.9, "model_keeps_the_order": true, "magnon_bandwidth_meV": 14, "fastest_magnon_speed_km_per_s": 2.6, "mean_spins_with_what_they_induce_μB": {"Co": 4.0}, "chief_couplings": [{"pair": "Co–Co", "distance_Å": 3.09, "neighbours": 2, "spins": "parallel", "J_meV": 5.07}, {"pair": "Co–Co", "distance_Å": 5.18, "neighbours": 4, "spins": "opposed", "J_meV": -0.84}, {"pair": "Co–Co", "distance_Å": 6.03, "neighbours": 8, "spins": "opposed", "J_meV": -0.59}]}, "structure": {"cell": {"a": 7.32, "b": 7.334, "c": 3.09}, "sites": [["Ag", "2a", 0, 0, 0], ["Co", "2c", 0.5, 0, 0.5], ["F", "4h", 0.2501, 0, 0.5], ["F", "4i", 0, 0.3268, 0]], "relaxed_in": "r²SCAN+U (U = 2.3 eV on Co)", "starting_structure": "a calculated one, made by putting other elements into a structure from the Materials Project or the Crystallography Open Database and relaxing it with the learned potential PET-OMat"}, "ground_state": {"method": "r²SCAN+U", "program": "dft", "energy_above_hull_meV_per_atom": 27, "magnetic_order": "antiferromagnetic"}, "notes_on_the_results": {"notes": ["They are fitted to E = −Σ J e·e over pairs of unit vectors, so a positive J favours parallel spins. There are 6 couplings, out to 7.3 Å, which take in those of longer bonds. Of the couplings, 3 are too small to tell from none, and taken as none. The fit misses the energies by 0.65 meV per spin, where those energies span 14 meV per spin. So large a misfit could hide weak couplings that matter, so the results are rough.", "All of one atom's couplings add up to: Co +18.2 meV. In such a sum each counts as positive where it favours this order. In the model, parallel spins lie 8.1 meV per spin above this order, with the structure held.", "In the model this order is stable against every small turn, so no spiral, canting or other order lies lower.", "The remaining notes are on the crystal's structure and ground state.", "The crystal lies 27 meV per atom above another structure of this formula, one built by analogy with a form of AgPdF₄, in space group P2_1/c."]}, "run_times": {"this_property": ["r²SCAN+U single point, 10 runs (12 atoms, spin-polarised): from 11 s (108 k-points) to 19 s (120 k-points) on 4 vCPUs (AMD EPYC), summing to 2.2 min.", "r²SCAN+U single point, 8 runs (24 atoms, spin-polarised): from 11 s (72 k-points) to 18 s (63 k-points) on 16 vCPUs (AMD EPYC), summing to 1.9 min.", "UppASD, classical Heisenberg Monte Carlo temperature scan with the model's ground state and spin waves (2 spins and 14 couplings per cell, supercells of some thousands of spins): 30 s on 16 vCPUs (AMD EPYC).", "Together these used 47 vCPU-minutes."]}}